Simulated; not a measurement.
{"formula": "CeAg3Br8", "space_group": "R-3m", "property": "relaxed structure and formation energy", "method": {"name": "r²SCAN+rVV10", "program": "dft", "known_error": "On layered crystals in our tests, it missed measured formation enthalpies by 0.08 eV per atom and volumes by 1.9% on average. Its competing phases and elements may have used any of our builds. Put on one zero, their energies agreed within 0.13 meV per atom in nine of ten, but about one magnetic run in fifty ended in another state."}, "notes": ["The hull is built from a list of measured and predicted phases of these elements, in the same method. Most of those were relaxed by a learned potential and then loosely by DFT, which in a few left the potential's cell as it was.", "In our tests the cohesive energies of 22 transition metals missed by 0.4 eV per atom on average, and a compound carries its elements' errors in proportion.", "The states at the Fermi level are averaged over about 0.1 eV.", "A label such as Br1 counts that element's sites, in the structure's order.", "The formation energy is relative to fcc Ag, fcc Ce and solid Br₂.", "Our list of phases has no other structure of this formula, so none was compared.", "r²SCAN leaves the 4f electron of trivalent Ce at the Fermi level, which can make an insulator a metal. A partly filled 4f shell has several states in r²SCAN, and a calculation can end in one that is up to 0.1 eV per atom above the lowest.", "Without a U, r²SCAN+rVV10 can turn an insulating oxide or halide with moments into a metal.", "r²SCAN+rVV10 can give a metal moments that are too large, or that the real one lacks, and can choose the wrong order."], "caution": "Some of these results are doubtful; see the notes after them.", "values": {"formation_energy_eV_per_atom": -0.941, "energy_above_hull_meV_per_atom": 22, "cohesive_energy_eV_per_atom": 3.08, "band_gap_eV": 0.0, "states_at_fermi_level_per_eV_per_atom": 0.68, "unenhanced_sommerfeld_coefficient_mJ_per_K2_per_mol_of_atoms": 1.59, "density_g_per_cm3": 5.28, "volume_Å3_per_atom": 28.89, "magnetic_order": "ferromagnetic", "kind_of_order_is_decided_in_this_method": false, "net_moment_μB_per_formula_unit": 1.0, "dimensions_of_bonding": 2, "is_polar": false, "nearest_neighbours_Å": {"Ag–Br": 2.69, "Ce–Br": 2.8}, "neighbours": {"Ag": "6 Br (2 at 2.69 and 4 at 2.88 Å) [AgBr₆ octahedron]", "Ce": "6 Br at 2.80 Å [CeBr₆ octahedron]", "Br1": "3 Ag at 2.69 Å", "Br2": "1 Ce at 2.80 Å and 2 Ag at 2.88 Å"}, "shortest_distances_of_other_pairs_Å": {"Ag–Ag": 3.99, "Ag–Ce": 3.99}, "lowest_mixture_of_other_formulas": [{"formula": "Ag3Br4", "space_group": "C2/m", "share_of_atoms": 0.583, "formation_energy_eV_per_atom": -0.397, "structure_is_by_analogy": true}, {"formula": "CeBr4", "space_group": "I4_1/a", "share_of_atoms": 0.417, "formation_energy_eV_per_atom": -1.754, "structure_is_by_analogy": true}], "energy_above_that_mixture_meV_per_atom": 22}, "structure": {"cell": {"a": 7.982, "c": 18.849}, "sites": [["Ag", "9d", 0.5, 0, 0.5], ["Ce", "3b", 0, 0, 0.5], ["Br", "6c", 0, 0, 0.24], ["Br", "18h", 0.1621, 0.8379, 0.5895]], "relaxed_in": "r²SCAN+rVV10", "before_relaxation": {"source": "a calculated one from the Alexandria database", "space_group": "C2/m", "cell": {"a": 14.287, "b": 8.153, "c": 8.225, "beta": 124.32}, "sites": [["Ag", "2a", 0, 0, 0], ["Ag", "4e", 0.25, 0.25, 0], ["Ce", "2b", 0, 0.5, 0], ["Br", "4i", 0.2285, 0, 0.1911], ["Br", "4i", 0.2595, 0, 0.7563], ["Br", "8j", 0.0039, 0.2607, 0.2508]]}}, "notes_on_the_results": {"notes": ["DFT reaches this structure both by itself and after a learned potential has taken the relaxation's first steps. No distortion of lower symmetry was looked for, except any that an order of spins or orbitals brings, so the crystal may be unstable against one.", "A rougher run with slight opposed spins ended close enough in energy to parallel spins that those may not be the lowest, so the kind of order isn't decided.", "The crystal's relaxation began in space group C2/m with 12 atoms in the primitive cell, and ended within 0.03 Å of the higher symmetry of space group R-3m.", "Through its 6 Br, Ag shares edges with 4 Ag and 2 Ce. Through its 6 Br, Ce shares edges with 6 Ag.", "The strongest bonds, judged by their lengths, form layers, and the shortest contact between those is Br–Br at 3.75 Å.", "Its Fermi level lies about 0.1 eV below a gap of about 0.4 eV, with 1 hole between them for every 12 atoms."]}, "run_times": {"relaxation_and_ground_state": ["The learned potential PET-MAD, first guess at the structure, which DFT may not use (12 atoms): 10 s on 4 vCPUs (AMD EPYC).", "r²SCAN+rVV10 single point, 3 runs (12 atoms): from 6 s (60 k-points, light settings) to 18 s (3×3×3 k-mesh, spin-polarised) on 4 vCPUs, summing to 34 s.", "r²SCAN+rVV10 single point, 16 runs (spin-polarised, light settings): from 5 s (12 atoms, 60 k-points) to 32 s (12 atoms, 48 k-points) on 16 vCPUs, summing to 3.1 min.", "r²SCAN+rVV10 relaxation, 6 runs (12 atoms): from 9 s (294 k-points, 2 steps) to 45 s (120 k-points, spin-polarised, 9 steps) on 16 vCPUs, summing to 2.0 min.", "r²SCAN+rVV10 single point with band energies, 2 runs (12 atoms, 294 k-points, spin-polarised): 20 s (bands at 21 k-points) and 25 s (bands at 172 k-points) on 16 vCPUs (AMD EPYC).", "Together these used 98 vCPU-minutes."]}}